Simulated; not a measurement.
{"formula": "RbLiSnAs2", "space_group": "C2/m", "property": "refractive index and optical absorption", "method": {"name": "r²SCAN+rVV10 by independent particles, moved to HSE06's gap, without excitons, local fields, phonons or spin–orbit coupling", "program": "dft", "known_error": "In our tests on 54 crystals with direct gaps over 1.2 eV, it missed the refractive index measured below the gap by 3% on average, while Abbe numbers were about a quarter too high, and absorption near the edge was often only half the measured."}, "caution": "Some of these results are doubtful; see the notes after them.", "values": {"refractive_index_at_long_wavelengths": 2.93, "electronic_permittivity": 8.58, "refractive_index_at_589_nm": 3.03, "refractive_index_at_589_nm_by_polarisation": {"at 15° from c": 2.91, "along b": 2.97, "at 25° from a": 3.19}, "birefringence_at_long_wavelengths": 0.534, "birefringence_at_589_nm": 0.278, "abbe_number": null, "onset_of_direct_absorption_at_1_per_μm_eV": 0.69, "onset_above_band_gap_eV": 0.08, "onset_of_direct_absorption_at_10_per_μm_eV": 2.43, "direct_absorption_at_589_nm_per_μm": 6.2, "efficiency_of_an_ideal_solar_cell_0.5_μm_thick_by_direct_absorption_percent": 18.1}, "structure": {"cell": {"a": 13.738, "b": 4.255, "c": 10.016, "beta": 99.52}, "sites": [["Rb", "4i", 0.146, 0, 0.1657], ["Li", "4i", 0.184, 0, 0.5633], ["Sn", "4i", 0.4409, 0, 0.3311], ["As", "4i", 0.1278, 0, 0.8144], ["As", "4i", 0.3724, 0, 0.5644]], "relaxed_in": "r²SCAN+rVV10", "starting_structure": "a calculated one from the Alexandria database"}, "ground_state": {"method": "r²SCAN+rVV10", "program": "dft", "energy_above_hull_meV_per_atom": 1, "magnetic_order": "none"}, "notes_on_the_results": {"notes": ["Every transition is moved up by 0.33 eV, which makes the least direct gap 0.66 eV, as in HSE06. The band gap in HSE06 is 0.61 eV, and without phonons nothing is absorbed between the two.", "The transition across r²SCAN+rVV10's least direct gap, at Γ, is allowed: its Kane energy 2|p|²/m is 1.10 eV, as a mean over polarisations.", "Some polarisation reaches 1 per μm at 0.66 eV, and at 1.39 eV all of them do, a spread of 0.73 eV. The first polarisation lies along b and the last along c, 90° apart.", "Up to 8 eV, the mean ε₂, smoothed by 0.1 eV, has peaks of 2.4 at 0.9 eV, 9.8 at 3.4 eV, 11 at 4.4 eV and 10 at 5.5 eV.", "Light of 589 nm lies above the direct gap, so the index there is the real part of a complex one, which we haven't tested and which can change fast with the wavelength. The mean index rises by 0.3395 from 656 to 486 nm, for an Abbe number of 6.0, which doesn't count, since the crystal absorbs at or near those wavelengths.", "Sunlight (AM1.5G) offers 62.0 mA/cm² above the band gap of 0.61 eV, of which a film 500 nm thick on a mirror, with no reflection at its front, absorbs 58.7 by direct transitions. With only the radiative loss of a perfect absorber with that gap, a film's efficiency would be 18.1%. That is as uncertain as the absorption near the edge.", "The shift exceeds the gap that it corrects, so the strength of the absorption near the edge is uncertain.", "Spin–orbit coupling, which is left out, narrows the least direct gap by 0.06 eV, and may move the onsets by as much.", "The onsets share the error of HSE06's gap. In our tests on 27 semiconductors to which it gave under 1 eV, HSE06 missed the measured gap by 0.2 eV on average.", "The remaining notes are on the crystal's structure and ground state.", "In r²SCAN+rVV10, a gap as narrow as this crystal's is often half the real one, or less."]}, "run_times": {"this_property": ["HSE06 single point with band energies, 2 runs (10 atoms, 60 k-points): 44 s (bands at 5 k-points) and 46 s (bands at 3 k-points) on 16 vCPUs (Intel Xeon).", "r²SCAN+rVV10 single point with independent-particle optics (10 atoms, 120 k-points, 60-point k-mesh for the optics, 108 bands, k·p interpolation between the k-points): 97 s on 4 vCPUs (Intel Xeon).", "r²SCAN+rVV10 single point with independent-particle optics (10 atoms, 120 k-points, 1 k-point for the optics, 14 empty bands): 57 s on 4 vCPUs (Intel Xeon).", "Together these used 34 vCPU-minutes."]}}